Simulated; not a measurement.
{"formula": "BiCuSnS4", "space_group": "Imma", "property": "plasma frequency and Fermi velocity", "method": {"name": "r²SCAN", "program": "The DFT code and BoltzTraP2 26.3.1", "known_error": "In our tests on 28 metals, its plasma frequencies missed the measured ones by 13% in the median and were mostly too high, most of all in the magnets Fe and FeSn, at 1.7 and 2.6 times the measured."}, "notes": ["BoltzTraP2 interpolated the bands from 729 irreducible k-points. The sums over the Fermi surface are at 300 K, without spin–orbit coupling. The plasma frequency is Drude's, unscreened. All electrons are taken to have one mean free path λ, which isn't calculated. Correlations that make electrons heavier are left out.", "The remaining notes are on the crystal's structure and ground state.", "r²SCAN puts Cu's and Ag's filled d levels too high, so such a compound's gap is typically 0.6 to 1.1 eV too narrow, and can close."], "caution": "Some of these results are doubtful; see the notes after them.", "values": {"plasma_frequency_eV": 0.31, "rms_fermi_velocity_1e5_m_per_s": 1.97, "resistivity_times_mean_free_path_1e-16_ohm_m2": null, "lowest_plasma_frequency_eV": 0.26, "highest_plasma_frequency_eV": 0.37, "resistivity_times_mean_free_path_along_best_axis_1e-16_ohm_m2": 940, "resistivity_times_mean_free_path_along_worst_axis_1e-16_ohm_m2": null}, "structure": {"cell": {"a": 7.62, "b": 7.738, "c": 10.723}, "sites": [["Bi", "4c", 0.25, 0.25, 0.25], ["Cu", "4e", 0, 0.25, 0.6331], ["Sn", "4a", 0, 0, 0], ["S", "8h", 0, 0.0107, 0.7598], ["S", "8i", 0.239, 0.25, 0.9893]], "relaxed_in": "r²SCAN", "starting_structure": "a calculated one from the Alexandria database"}, "ground_state": {"method": "r²SCAN", "program": "dft", "energy_above_hull_meV_per_atom": 57, "magnetic_order": "none"}, "notes_on_the_results": {"notes": ["The plasma frequency is 0.37 eV along a, 0.29 along c and 0.26 along b, with a root mean square of 0.31. On their own k-mesh, these sums have 0.022 states per eV and atom at the Fermi level.", "The resistivity times λ is 940 × 10⁻¹⁶ Ω m² along a, 1200 along c and 1400 along b, with a harmonic mean of 1200. A product of over 999 isn't given as a value, since it is only rough, and the k-mesh's noise can make it far too low.", "In this method it has few carriers, whose number rests on a slight overlap of the bands, so these figures are only rough.", "The remaining notes are on the crystal's structure and ground state.", "Spin–orbit coupling takes the ground state's density of states at the Fermi level from 0.03 to 0.09 per eV per atom."]}, "run_times": {"this_property": ["r²SCAN single point with band energies, 7 runs (14 atoms, 5×5×5 k-mesh): from 9 s (bands at 46 k-points) to 46 s (bands at 729 k-points) on 16 vCPUs (AMD EPYC), summing to 2.9 min.", "BoltzTraP2, band interpolation and Boltzmann transport, 4 runs (14 atoms, 4 bands): from 2 s (46 irreducible k-points) to 4 s (729 irreducible k-points) on 4 vCPUs (Intel Xeon), summing to 11 s.", "Together these used 47 vCPU-minutes."]}}